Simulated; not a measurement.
{"formula": "K3NiNp2O9", "space_group": "P-3m1", "property": "relaxed structure and formation energy", "method": {"name": "r²SCAN+U (U = 2.4 eV on Ni)", "program": "dft", "known_error": "On oxides and halides with a U in our tests, it missed measured formation enthalpies by 0.03 eV per atom and volumes by 1% on average."}, "notes": ["A learned potential took the relaxation's first steps, and DFT finished it. No distortion of lower symmetry was looked for, except any that an order of spins or orbitals brings, so the crystal may be unstable against one.", "The values with spin–orbit coupling rest on a further run, with no atom moved and the spins started along c. All the others leave it out. With Pa to Cm we haven't tested the coupling's effect on the formation energy against measurement, and it can differ much between functionals and between programs.", "The hull is built from a list of measured and predicted phases of these elements, in the same method. Most of those were relaxed by a learned potential and then loosely by DFT, which in a few left the potential's cell as it was.", "The energies of the metals with a U, and of O₂, F₂ and Cl₂, each have a shift that is fitted to measured formation enthalpies.", "The states at the Fermi level are averaged over about 0.1 eV.", "A label such as K1 counts that element's sites, in the structure's order.", "The formation energy is relative to bcc K, Ni's fitted energy, α-Np and O₂'s fitted energy.", "Our list of phases has no other structure of this formula, so none was compared.", "A partly filled 5f shell has several states in r²SCAN, and a calculation can end in one that is up to 0.1 eV per atom above the lowest, with another gap and another ranking of the magnetic orders.", "The moments on neptunium are the spins alone, without the orbital moment, which opposes the spin and is usually as large or larger. The real moments on neptunium, and their order, may be quite different, or they may vanish.", "Neptunium has no stable isotope, so this crystal is radioactive.", "r²SCAN+U can choose the wrong magnetic order, or give one to a crystal that really has none."], "caution": "Some of these results are doubtful; see the notes after them.", "values": {"formation_energy_eV_per_atom": -2.507, "energy_above_hull_meV_per_atom": 66, "band_gap_eV": 0.0, "states_at_fermi_level_per_eV_per_atom": 0.74, "unenhanced_sommerfeld_coefficient_mJ_per_K2_per_mol_of_atoms": 1.76, "density_g_per_cm3": 6.27, "volume_Å3_per_atom": 14.01, "magnetic_order": "antiferromagnetic", "kind_of_order_is_decided_in_this_method": true, "net_moment_μB_per_formula_unit": 0.0, "formation_energy_with_spin_orbit_eV_per_atom": -2.551, "band_gap_with_spin_orbit_eV": 0.0, "states_at_fermi_level_with_spin_orbit_per_eV_per_atom": 0.74, "dimensions_of_bonding": 3, "is_polar": false, "nearest_neighbours_Å": {"Np–O": 1.97, "Ni–O": 2.1, "K–O": 2.86}, "neighbours": {"K1": "12 O (6 at 2.91 and 6 at 2.92 Å) [KO₁₂ cuboctahedron]", "K2": "12 O (3 at 2.86, 6 at 2.91 and 3 at 2.97 Å) [KO₁₂ cuboctahedron]", "Ni": "6 O at 2.10 Å [NiO₆ octahedron]", "Np": "6 O (3 at 1.97 and 3 at 2.11 Å) [NpO₆ octahedron]", "O1": "2 Np at 2.11 Å (180° apart) and 4 K (2 at 2.91 and 2 at 2.97 Å)", "O2": "1 Np at 1.97 Å, 1 Ni at 2.10 Å and 4 K (1 at 2.86, 2 at 2.91 and 1 at 2.92 Å)"}, "shortest_distances_of_other_pairs_Å": {"K–Np": 3.43, "K–Ni": 3.55}, "lowest_mixture_of_other_formulas": [{"formula": "K2NpO4", "space_group": "I4/mmm", "share_of_atoms": 0.467, "formation_energy_eV_per_atom": -2.807, "structure_is_from": "the Materials Project"}, {"formula": "K2Np2O7", "space_group": "Imma", "share_of_atoms": 0.367, "formation_energy_eV_per_atom": -2.989, "structure_is_from": "Alexandria"}, {"formula": "Ni7O8", "space_group": "Fm-3m", "share_of_atoms": 0.143, "formation_energy_eV_per_atom": -1.166, "structure_is_from": "our own calculations"}, {"formula": "O2", "share_of_atoms": 0.024}], "energy_above_that_mixture_meV_per_atom": 66}, "structure": {"cell": {"a": 5.822, "c": 7.16}, "sites": [["K", "1a", 0, 0, 0], ["K", "2d", "1/3", "2/3", 0.342], ["Ni", "1b", 0, 0, 0.5], ["Np", "2d", "1/3", "2/3", 0.8208], ["O", "3e", 0.5, 0, 0], ["O", "6i", 0.17, 0.83, 0.6691]], "relaxed_in": "r²SCAN+U (U = 2.4 eV on Ni)", "before_relaxation": {"source": "a calculated one from the Alexandria database", "space_group": "P-3m1", "cell": {"a": 5.896, "c": 7.245}, "sites": [["K", "1a", 0, 0, 0], ["K", "2d", "1/3", "2/3", 0.3426], ["Ni", "1b", 0, 0, 0.5], ["Np", "2d", "1/3", "2/3", 0.8227], ["O", "3e", 0.5, 0, 0], ["O", "6i", 0.171, 0.829, 0.6707]]}}, "notes_on_the_results": {"notes": ["Through its 6 O, Ni shares corners with 6 Np. Through its 6 O, Np shares corners with 3 Ni and 3 Np (Np–O–Np 180°). That count leaves out K.", "Occupations of the d shells' natural orbitals, out of 1 for each spin, with U = 2.4 eV on Ni: Ni, majority 1.00 × 3, 0.98 × 2 and minority 0.99 × 3, 0.14 × 2.", "The electrons with a U may settle in several states, and this is the lowest that a search found in this cell.", "Any gap is under 0.05 eV. Its Fermi level lies less than 0.1 eV above a gap of about 0.4 eV, with 2 electrons between them for every 30 atoms, and less than 0.1 eV below a gap of about 1.4 eV, with 2 holes between them for every 30 atoms. r²SCAN puts the filled 5f levels of neptunium too high and the empty ones too low, which can close a gap.", "The crystal comes out as a metal with its U, which suits insulators: a U favours moments, and an order of charges or orbitals that would open a gap can be missed."]}, "run_times": {"relaxation_and_ground_state": ["The learned potential PET-OMat, first guess at the structure, which DFT may not use (15 atoms): 6 s on 4 vCPUs (AMD EPYC).", "r²SCAN+U single point, 8 runs: from 25 s (15 atoms, 100 k-points, spin-polarised, light settings) to 44 s (15 atoms, 144 k-points, spin-polarised, light settings) on 4 vCPUs (Intel Xeon), summing to 4.7 min.", "r²SCAN+U single point, 15 runs (spin-polarised): from 7 s (30 atoms, 72 k-points, light settings) to 51 s (15 atoms, 4×4×4 k-mesh) on 16 vCPUs, summing to 5.8 min.", "r²SCAN+U search for the lowest filling of the orbitals, 2 runs (spin-polarised, light settings): 24 s (30 atoms, 9 k-points) and 1.8 min (15 atoms, 18 k-points) on 4 vCPUs (Intel Xeon).", "r²SCAN+U relaxation (15 atoms, 243 k-points, spin-polarised, 6 steps): 31 s on 16 vCPUs (AMD EPYC).", "r²SCAN+U single point with band energies (30 atoms, 243 k-points, bands at 99 k-points, spin-polarised): 1.9 min on 16 vCPUs (Intel Xeon).", "r²SCAN+U single point with density of states (30 atoms, 50 k-points, 400-point k-mesh for the density of states, spin-polarised): 17 s on 16 vCPUs (AMD EPYC).", "r²SCAN+U+SOC single point with density of states (30 atoms, 50 k-points, 400-point k-mesh for the density of states): 11 min on 16 vCPUs (Intel Xeon).", "Together these used 5.7 vCPU-hours."]}}